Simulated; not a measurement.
{"formula": "Mg6GaSi2", "space_group": "Immm", "property": "plasma frequency and Fermi velocity", "method": {"name": "r²SCAN", "program": "The DFT code and BoltzTraP2 26.3.1", "known_error": "In our tests on 28 metals, its plasma frequencies missed the measured ones by 13% in the median and were mostly too high, most of all in the magnets Fe and FeSn, at 1.7 and 2.6 times the measured."}, "notes": ["BoltzTraP2 interpolated the bands from 4938 irreducible k-points. The sums over the Fermi surface are at 300 K, without spin–orbit coupling. The plasma frequency is Drude's, unscreened. All electrons are taken to have one mean free path λ, which isn't calculated. Correlations that make electrons heavier are left out."], "structure": {"cell": {"a": 8.525, "b": 8.676, "c": 9.626}, "sites": [["Mg", "8l", 0, 0.2858, 0.3232], ["Mg", "8m", 0.2024, 0, 0.2492], ["Mg", "8n", 0.1907, 0.2755, 0], ["Ga", "2a", 0, 0, 0], ["Ga", "2c", 0.5, 0.5, 0], ["Si", "4e", 0.352, 0, 0], ["Si", "4j", 0.5, 0, 0.3787]], "relaxed_in": "r²SCAN", "starting_structure": "a calculated one from the Alexandria database"}, "values": {"plasma_frequency_eV": 4.35, "rms_fermi_velocity_1e5_m_per_s": 6.47, "resistivity_times_mean_free_path_1e-16_ohm_m2": 18.3, "lowest_plasma_frequency_eV": 3.63, "highest_plasma_frequency_eV": 5.4, "resistivity_times_mean_free_path_along_best_axis_1e-16_ohm_m2": 13.6, "resistivity_times_mean_free_path_along_worst_axis_1e-16_ohm_m2": 22.3}, "ground_state": {"method": "r²SCAN", "program": "dft", "energy_above_hull_meV_per_atom": 133, "magnetic_order": "none"}, "notes_on_the_results": {"notes": ["The plasma frequency is 5.40 eV along a, 3.79 along c and 3.63 along b, with a root mean square of 4.35. On their own k-mesh, these sums have 0.34 states per eV and atom at the Fermi level.", "The resistivity times λ is 13.6 × 10⁻¹⁶ Ω m² along a, 22.2 along c and 22.3 along b, with a harmonic mean of 18.3."]}, "run_times": {"this_property": ["r²SCAN single point with band energies, 13 runs (18 atoms, 5×5×5 k-mesh): from 8 s (bands at 46 k-points) to 75 s (bands at 1,879 k-points) on 16 vCPUs (AMD EPYC), summing to 7.3 min.", "BoltzTraP2, band interpolation and Boltzmann transport, 5 runs (18 atoms, 7 bands): from 4 s (46 irreducible k-points) to 26 s (1,879 irreducible k-points) on 4 vCPUs (AMD EPYC), summing to 50 s.", "BoltzTraP2, band interpolation and Boltzmann transport (18 atoms, 7 bands, 4,938 irreducible k-points): 82 s on 32 vCPUs (Intel Xeon).", "Together these used 2.7 vCPU-hours."]}}